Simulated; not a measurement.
{"formula": "U2RhSi3", "space_group": "P6/mmm", "property": "relaxed structure and formation energy", "method": {"name": "r²SCAN", "program": "dft", "known_error": "On compounds of Pa to Cm in our tests, with or without rVV10, it missed over 50 measured formation enthalpies by 0.07 to 0.08 eV per atom and 147 volumes by 2.2% on average."}, "notes": ["A learned potential took the relaxation's first steps, and DFT finished it. No distortion of lower symmetry was looked for, except any that an order of spins or orbitals brings, so the crystal may be unstable against one.", "The values with spin–orbit coupling rest on a further run, with no atom moved and the spins started along c. All the others leave it out. With Pa to Cm we haven't tested the coupling's effect on the formation energy, which can differ much between functionals.", "The hull is built from a list of measured and predicted phases of these elements, in the same method. Most of those were relaxed by a learned potential and then loosely by DFT, which in a few left the potential's cell as it was.", "In our tests the cohesive energies of 22 transition metals missed by 0.4 eV per atom on average, and a compound carries its elements' errors in proportion.", "In our tests the cohesive energies of Th to Cm missed by up to 1 eV per atom.", "The states at the Fermi level are averaged over about 0.1 eV.", "A label such as U1 counts that element's sites, in the structure's order.", "The formation energy is relative to α-U, fcc Rh and diamond Si.", "A partly filled 5f shell has several states in r²SCAN, and a calculation can end in one that is up to 0.1 eV per atom above the lowest, with another gap and another ranking of the magnetic orders. In our tests, r²SCAN's volumes for metals with moments on uranium ran from 4% too small to 7% too large.", "The moments on uranium are the spins alone, without the orbital moment, which opposes the spin and is usually as large or larger. The real moments on uranium, and their order, may be quite different, and in many such metals they vanish.", "Uranium has no stable isotope, so this crystal is radioactive.", "DFT can miss strong correlation in the 5f bands of uranium, so the real states at the Fermi level may be quite different.", "r²SCAN can give a metal moments that are too large, or that the real one lacks, and can choose the wrong order."], "caution": "Some of these results are doubtful; see the notes after them.", "values": {"formation_energy_eV_per_atom": -0.686, "energy_above_hull_meV_per_atom": 0, "cohesive_energy_eV_per_atom": 5.75, "band_gap_eV": 0.0, "states_at_fermi_level_per_eV_per_atom": 0.91, "unenhanced_sommerfeld_coefficient_mJ_per_K2_per_mol_of_atoms": 2.14, "density_g_per_cm3": 9.47, "volume_Å3_per_atom": 19.37, "magnetic_order": "antiferromagnetic", "kind_of_order_is_decided_in_this_method": true, "net_moment_μB_per_formula_unit": 0.0, "formation_energy_with_spin_orbit_eV_per_atom": -0.698, "band_gap_with_spin_orbit_eV": 0.0, "states_at_fermi_level_with_spin_orbit_per_eV_per_atom": 0.86, "dimensions_of_bonding": 3, "is_polar": false, "nearest_neighbours_Å": {"Si–Si": 2.33, "Rh–Si": 2.37, "U–Si": 3.09, "U–Rh": 3.1}, "neighbours": {"U1": "12 Si at 3.09 Å", "U2": "4 Rh at 3.10 Å and 8 Si at 3.11 Å", "Rh": "3 Si at 2.37 Å and 6 U at 3.10 Å", "Si": "2 Si at 2.33 Å, 1 Rh at 2.37 Å and 6 U (2 at 3.09 and 4 at 3.11 Å)"}, "lowest_mixture_of_other_formulas": [{"formula": "URhSi2", "space_group": "Pnma", "share_of_atoms": 0.667, "formation_energy_eV_per_atom": -0.802, "structure_is_from": "OQMD"}, {"formula": "U3Si5", "space_group": "P-62m", "share_of_atoms": 0.191, "formation_energy_eV_per_atom": -0.441, "structure_is_from": "our own calculations"}, {"formula": "U2Si", "space_group": "C2/c", "share_of_atoms": 0.143, "formation_energy_eV_per_atom": -0.344, "structure_is_from": "our own calculations"}], "energy_above_that_mixture_meV_per_atom": -18}, "structure": {"cell": {"a": 8.132, "c": 4.059}, "sites": [["U", "1a", 0, 0, 0], ["U", "3f", 0.5, 0, 0], ["Rh", "2d", "1/3", "2/3", 0.5], ["Si", "6m", 0.1652, 0.3304, 0.5]], "relaxed_in": "r²SCAN", "before_relaxation": {"source": "a calculated one from the Open Quantum Materials Database", "left_out_as_compressed": true, "compared_with": "the relaxed cell, which is over 3% larger"}}, "notes_on_the_results": {"notes": ["Another structure of this formula, one built by analogy with a form of Th₂RhSi₃, in space group Imm2, lies 37 meV per atom above the crystal.", "The relaxed crystal is itself among the listed phases, one from our own calculations.", "In its magnetic order, a distortion shifts atoms by up to 0.02 Å, which is averaged out in the structure that is given."]}, "run_times": {"relaxation_and_ground_state": ["r²SCAN single point, 4 runs (12 atoms): from 26 s (250 k-points, light settings) to 62 s (250 k-points, spin-polarised, light settings) on 4 vCPUs (AMD EPYC), summing to 3.0 min.", "r²SCAN single point, 12 runs (spin-polarised): from 47 s (12 atoms, 250 k-points, light settings) to 3.3 min (24 atoms, 5×5×5 k-mesh, light settings) on 16 vCPUs (AMD EPYC), summing to 19 min.", "r²SCAN relaxation, 6 runs (spin-polarised): from 78 s (12 atoms, 250 k-points, 6 steps) to 8.2 min (24 atoms, 96 k-points, 9 steps) on 16 vCPUs (AMD EPYC), summing to 26 min.", "r²SCAN single point with band energies (24 atoms, 192 k-points, bands at 95 k-points, spin-polarised): 2.5 min on 16 vCPUs (AMD EPYC).", "r²SCAN single point with density of states (24 atoms, 36 k-points, 288-point k-mesh for the density of states, spin-polarised): 72 s on 16 vCPUs (AMD EPYC).", "r²SCAN+SOC single point with density of states (24 atoms, 36 k-points, 288-point k-mesh for the density of states): 36 min on 16 vCPUs (AMD EPYC).", "Together these used 23 vCPU-hours."]}}